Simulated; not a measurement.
{"formula": "HgSe", "space_group": "P3_221", "property": "Raman spectrum", "method": {"name": "harmonic modes at Γ, from force constants by displacements in r²SCAN+rVV10, and Born charges and Raman tensors by perturbation theory in r²SCAN, with Placzek's formula for a powder's areas at 532 nm and 300 K, off resonance", "program": "The DFT code, with our own scripts for the modes, their symmetries and their areas", "known_error": "In our tests on 40 insulators, half of 110 measured Raman lines were met within 1.4%, and nine in ten within 7%; the line of largest area was the one that is measured strongest in 8 of 10 crystals (whose spectra we took from memory), and no efficiency was set against a measured one."}, "notes": ["Strongest means of largest area. Widths aren't calculated, and a narrow line may stand taller.", "Only a few kinds of bond are examined in naming a mode's motion, so it may also stretch others.", "The values leave out spin–orbit coupling.", "The remaining notes are on the crystal's structure and ground state.", "Without spin–orbit coupling, a narrow gap in r²SCAN+rVV10 of a compound of Sb, Te, Hg or Tl can be too wide as well as too narrow."], "caution": "Some of these results are doubtful; see the notes after them.", "structure": {"cell": {"a": 4.299, "c": 9.793}, "sites": [["Hg", "3a", 0.3041, 0, "2/3"], ["Se", "3b", 0.4857, 0, "1/6"]], "relaxed_in": "r²SCAN+rVV10", "starting_structure": "a calculated one from the Materials Project"}, "values": {"lines_allowed_by_symmetry": 7, "strongest_line_cm-1": 149, "strongest_line_percent_of_area": 69, "strongest_line_efficiency_1e-9_per_cm_per_sr": 26000, "total_efficiency_1e-9_per_cm_per_sr": 38000, "lines": [{"frequency_cm-1": 38, "symmetry": "A1", "area_percent_of_strongest": null, "kinetic_energy_and_motion": "Hg 99%"}, {"frequency_cm-1": 39, "symmetry": "E", "area_percent_of_strongest": null, "kinetic_energy_and_motion": "Hg 93%"}, {"frequency_cm-1": 71, "symmetry": "E", "area_percent_of_strongest": 3, "kinetic_energy_and_motion": "Hg 74%, Se 26%"}, {"frequency_cm-1": 78, "symmetry": "E", "area_percent_of_strongest": 3, "kinetic_energy_and_motion": "Se 82%, Hg 18%"}, {"frequency_cm-1": 149, "symmetry": "A1", "area_percent_of_strongest": 100, "kinetic_energy_and_motion": "Se 99%; stretches Hg–Se"}, {"frequency_cm-1": 170, "symmetry": "E", "area_percent_of_strongest": 29, "kinetic_energy_and_motion": "Se 93%; stretches Hg–Se"}, {"frequency_cm-1": 216, "symmetry": "E", "area_percent_of_strongest": 11, "kinetic_energy_and_motion": "Se 64%, Hg 36%; stretches Hg–Se"}], "optical_modes_by_where_symmetry_allows_them": {"Raman": "2A1", "infrared": "3A2", "Raman and infrared": "5E"}, "mean_electronic_permittivity": 10.11}, "measured": ["Measured on HgSe (cubic, F-43m): electronic permittivity 11.", "Measured on HgSe (F-43m): electronic permittivity 12."], "ground_state": {"method": "r²SCAN+rVV10", "program": "dft", "energy_above_hull_meV_per_atom": 0, "magnetic_order": "none"}, "notes_on_the_results": {"notes": ["Its lines under 50 cm⁻¹ aren't counted among the strongest, in the shares or in the efficiencies. They lie close to the laser's own line, and their areas go nearly as the inverse square of an unsure frequency. As calculated, and in percent of the strongest line above 50 cm⁻¹, those areas are 76 at 38 and 2 at 39 cm⁻¹.", "In the vibration at 149 cm⁻¹, with the largest move of an atom taken as 0.1 Å, the first-order changes of length include +0.06 Å for Hg–Se (2.52 Å long).", "With a least direct gap of only 1.08 eV in r²SCAN+rVV10, the Raman strengths are rough, and in our test a gap of 1.2 eV gave ZnO the wrong strongest line. They grow fast as a gap narrows, so any error in the gap shows in them, and a laser of 2.33 eV that is near the real gap, or above it, gives other strengths, by resonance.", "Polar modes are given at their transverse frequencies, with only the Raman area that is scattered within about 15 cm⁻¹ of those. Their longitudinal and oblique waves scatter at other frequencies, up to 231 cm⁻¹, and are left out of the lines, the total and the shares.", "A separate calculation of its harmonic spectrum, by frozen waves, found no imaginary mode at its own wavevectors."]}, "run_times": {"this_property": ["r²SCAN+rVV10 finite-difference Γ-point phonons with their ground state (6 atoms, 196 k-points): 73 s on 4 vCPUs (AMD EPYC 9R45).", "r²SCAN DFPT permittivity and Born charges with their ground state (6 atoms, 196 k-points, further k-points of its own for the field's response): 83 s on 4 vCPUs (Intel Xeon 6975P-C).", "r²SCAN DFPT Raman tensors and χ⁽²⁾ with their ground state (6 atoms, 108 k-points, 324-point k-mesh for the density and further k-points of its own for the field's response): 2.5 min on 16 vCPUs (AMD EPYC).", "Together these used 50 vCPU-minutes."]}}